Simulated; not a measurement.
{"formula": "ScB2", "space_group": "P6/mmm", "property": "relaxed structure and ground state", "method": {"name": "PBEsol", "program": "dft", "in_general": "The crystal is relaxed with density functional theory in a plane-wave PAW code, using PBEsol, a GGA functional, with spin. DFT starts from a learned potential's guess (PET-MAD or PET-OMat) where that lies near the starting structure, and from the starting structure too where the guess goes far. A few collinear magnetic orders are tried wherever a moment survives, and the relaxation keeps the starting symmetry unless such an order lowers it. All this is at 0 K, for perfectly ordered crystals, without zero-point energy, spin–orbit coupling, a Hubbard U or long-range dispersion forces."}, "structure": {"cell": {"a": 3.125, "c": 3.486}, "sites": [["Sc", "1a", 0, 0, 0], ["B", "2d", "1/3", "2/3", 0.5]], "relaxed_in": "PBEsol", "starting_structure": "a measured one from the Crystallography Open Database", "before_relaxation": {"space_group": "P6/mmm", "cell": {"a": 3.15, "c": 3.52}, "sites": [["Sc", "1a", 0, 0, 0], ["B", "2d", "1/3", "2/3", 0.5]]}}, "values": {"volume_Å3_per_atom": 9.83, "density_g_per_cm3": 3.75, "formation_energy_eV_per_atom": -0.894, "band_gap_eV": 0.0, "magnetic_order": "none"}, "measured": ["Measured at an unlisted temperature: a = 3.150 Å and c = 3.520 Å (Inorganic Materials (USSR) 3, 1304, 1967; COD 1510831). The relaxed volume is 2.5% smaller."], "notes_on_the_results": {"notes": ["Relaxed ScB₂: space group P6/mmm, 3 atoms in the primitive cell, 9.83 Å³ per atom, 3.75 g/cm³", "Neighbours: Sc has 12 B at 2.51 Å and 8 Sc (6 at 3.13 and 2 at 3.49 Å). B has 3 B at 1.80 Å and 6 Sc at 2.51 Å.", "Formation energy: −0.894 eV per atom, from hcp Sc (space group P6_3/mmc) and α-rhombohedral B (space group R-3m).", "Magnetism: no moments. No lower state came from starting with parallel spins.", "Band gap (PBEsol): none, so it is a metal. The density of states at the Fermi level, averaged over about 0.1 eV, is 0.32 per eV per atom."]}, "run_times": {"this_calculation": ["PBEsol single point, 4 runs (3 atoms): from 1 s (448 k-points, spin-polarised) to 3 s (1,210 k-points, spin-polarised, light settings) on 4 vCPUs, summing to 6 s.", "PBEsol relaxation, 2 runs (3 atoms): 9 s (8,379 k-points, 5 steps) and 10 s (1,584 k-points, 6 steps) on 4 vCPUs.", "PBEsol single point with band energies (3 atoms, 1,859 k-points, bands at 500 k-points): 2 s on 4 vCPUs (Intel Xeon).", "Together these used 1.8 vCPU-minutes."]}}